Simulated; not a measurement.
{"formula": "Ca3Au5", "space_group": "P-62m", "property": "orbital make-up of the electronic states", "method": {"name": "r²SCAN, with Löwdin's projections of the states", "program": "our DFT code", "known_error": "In our tests on 61 crystals, our DFT code and VASP agreed within 0.05 eV on a centre and 1 point on a share nine times in ten, but another choice of orbitals often changes a share by 10 to 60% of itself, and typically moves a centre by 0.1 eV, or by 0.3 for an early metal's d and 0.7 for a metal's p."}, "notes": ["Our DFT code projects the states on free atoms' orbitals, made orthogonal by Löwdin's method, and our own script averages over energy, so counts and shares are approximate.", "A shell's centre is the mean energy of the middle 80% of its filled states, over all its element's atoms, and its marks are the means around their 10% and 90% points. Its count includes its share of the bonds, so a formally empty shell has one too.", "Energies are from the Fermi level, and states are counted down to −12 eV. A shell may have gaps between its marks, so its centre is a mean and needn't be a level. Weight in a distant band can pull a mark far out, and the centre too.", "Densities of states are of both spins, and are converged to about 5%, except beside narrow peaks and in dips. Those at the Fermi level are averaged over about 0.1 eV, so beside a steep edge they take in its tail.", "The empty d shell of Ca is projected on for the shares, and not for the counts.", "The d shell of Ca is wide enough to take in part of the neighbours' states, so its weight at the Fermi level can be too high.", "These states are calculated without spin–orbit coupling, which would split Au 5d."], "caution": "Some of these results are doubtful; see the notes after them.", "values": {"filled_shells": {"Au 5d": {"electrons_per_atom": 9.8, "centre_eV": -4.69, "lower_mark_eV": -5.8, "upper_mark_eV": -3.5}}, "states_at_the_fermi_level_per_eV_per_atom": 0.3, "mean_states_per_eV_per_atom_in_ranges_from_the_fermi_level": {"−1.5 to 0 eV": 0.27, "−0.3 to 0 eV": 0.26, "0 to 0.3 eV": 0.34, "0 to 1.5 eV": 0.52}, "shares_at_the_fermi_level_percent": {"Ca 3d": 33, "Au 5d": 9, "the rest": 58}, "states_at_the_fermi_level_per_eV_per_atom_of_its_element": {"Ca 3d": 0.27, "Au 5d": 0.043}}, "structure": {"cell": {"a": 7.27, "c": 3.979}, "sites": [["Ca", "3f", 0.3752, 0, 0], ["Au", "2d", "1/3", "2/3", 0.5], ["Au", "3g", 0.7677, 0, 0.5]], "relaxed_in": "r²SCAN", "starting_structure": "a calculated one, made by putting other elements into a structure from the Materials Project or the Crystallography Open Database and relaxing it with the learned potential PET-OMat"}, "ground_state": {"method": "r²SCAN", "program": "our DFT code", "energy_above_hull_meV_per_atom": 0, "magnetic_order": "none"}, "notes_on_the_results": {"notes": ["Within 1.5 eV of the Fermi level the density of states, per eV and atom and averaged over about 0.1 eV, is highest (0.71) at +1.35 eV. Within 1.5 eV of the Fermi level it is lowest (0.22) at −0.90 eV.", "The rest of the states lies in shells that aren't named, such as most elements' outer s, or in no orbital, as between the atoms. At the Fermi level it is so large that the named shells are a poor description. Most metals' empty p shells aren't projected on, so their neighbours' counts and shares take in part of that weight."]}, "run_times": {"this_property": ["Our DFT code, r²SCAN single point with density of states, 2 runs (8 atoms, 324 k-points, 2,057-point k-mesh for the density of states): 19 to 21 s each on 16 vCPUs (AMD EPYC).", "Of these, the runs added for the analysis of the shells (methods run: r²SCAN) used 5.6 vCPU-minutes.", "Of these, the runs added for the analysis of the Fermi level (methods run: r²SCAN) used 5.1 vCPU-minutes.", "A calculation may also rest on runs that weren't added for it."]}}